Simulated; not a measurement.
{"formula": "GaAlN2", "space_group": "P3m1", "property": "point defect", "of": {"defect": "Mg on Ga's site"}, "method": {"name": "HSE06 supercell at one k-point, with the atoms held where r²SCAN left them after a search in PBEsol, and corrected for its size", "program": "VASP 6.6.1, with our DFT code for the band gap and the permittivities, and pydefect 0.10.1 for the correction", "known_error": "Only two deep acceptors' levels were checked, which were 0.06 and 0.13 eV deeper than measured; it binds localised holes less deeply than our study in r²SCAN, by up to 2 eV in the widest gaps."}, "notes": ["Charges from +1 to −1 were calculated, in a supercell of 64 atoms whose images lie 9.8 Å apart. There, at one mean-value k-point, away from Γ, VASP relaxed seven defect structures with PBEsol, and then, with r²SCAN, the best at each charge that the defect held. A relaxation stops, often at its first step in the second functional, once it is predicted to gain under 4 meV more in the first or 8 meV in the second, and that gain is counted. One that runs out of steps may have up to 50 meV left. The size correction (after Kumagai and Oba) uses a static permittivity of 8.6 to 9.7 by axis.", "Only the nearest neighbours are listed, so longer bonds may be left out.", "The remaining notes are on the crystal's structure and ground state.", "The gap in r²SCAN is typically 20 to 30% too narrow, by our tests."], "caution": "Some of these results are doubtful; see the notes after them.", "structure": {"cell": {"a": 3.143, "c": 5.093}, "sites": [["Ga", "1a", 0, 0, 0], ["Al", "1b", "1/3", "2/3", 0.498], ["N", "1a", 0, 0, 0.3851], ["N", "1b", "1/3", "2/3", 0.8698]], "relaxed_in": "r²SCAN", "starting_structure": "a calculated one from the Materials Project"}, "values": {"host_band_gap_eV": 4.21, "stable_charges": [0, -1], "further_charges_may_be_stable": true, "transition_levels": [{"charges": "0/-1", "above_valence_band_eV": 0.48, "below_conduction_band_eV": 3.74}]}, "ground_state": {"method": "r²SCAN", "program": "our DFT code", "energy_above_hull_meV_per_atom": 8, "magnetic_order": "none"}, "notes_on_the_results": {"notes": ["VASP then ran HSE06 on two of the defect's structures and on the perfect cell, with the atoms held. Those are the states that were stable in r²SCAN or might become so, and the hybrid hasn't tested any other charge. The valence-band top is the perfect cell's highest level, moved by r²SCAN's step from its k-point to the true top, and the gap of 4.2 eV is HSE06's by our DFT code.", "As the Fermi level rises through the gap, the defect's charge goes from 0 to −1. (0/−1) lies 0.48 eV above the valence-band top and 3.74 eV below the conduction-band bottom. No positive state was found to be stable in the gap (but no starting structure put a second hole into the first one's distortion).", "Counting from the valence-band top, the study from r²SCAN's energies, in the same gap, has (0/−1) at 0.73 eV. That study's energy at a charge of 0 isn't plain r²SCAN's, whose self-interaction tends to spread a carrier. The trapped hole's energy is taken from its orbital, as calculated in the same structure without that carrier.", "At a charge of −1, it has 4 N at 2.01 to 2.05 Å, where Ga had 4 N at 1.93 to 1.96 Å. At a charge of 0, with one unpaired electron and 52% of the atoms' spin on one N, it has 4 N at 1.99 to 2.18 Å, where Ga had 4 N at 1.93 to 1.96 Å.", "With self-interaction taken out, the study in r²SCAN traps a hole 0.73 eV from the valence-band top, at a charge of 0. Methods can differ by half an eV or more on such a carrier, even on one structure.", "HSE06 often makes so wide a gap too narrow, by a few tenths of an eV or, in the widest, by over 2 eV, so levels may lie further from one edge or both than is given, and one just inside the true gap may be missed."]}, "run_times": {"this_property": ["Our DFT code, r²SCAN single point (4 atoms, 243 k-points): 3 s on 4 vCPUs (AMD EPYC 9R45).", "Our DFT code, HSE06 single point (4 atoms, 144 k-points): 5 s on 16 vCPUs (AMD EPYC).", "Our DFT code, r²SCAN single point with band energies (4 atoms, 450 k-points, bands at 4 k-points): 4 s on 4 vCPUs (AMD EPYC).", "Our DFT code, r²SCAN DFPT Γ-point phonons, permittivity and Born charges with their ground state (4 atoms, 243 k-points, further k-points of its own for the field's response): 25 s on 4 vCPUs (Intel Xeon Platinum 8259CL).", "pydefect, finite-size charge corrections, 13 runs: 2 s each on 4 vCPUs, summing to 26 s.", "Its runs, timed or not, include those on the perfect crystal, and the semilocal search for the defect's structures."]}}